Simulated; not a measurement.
{"formula": "NiRu2", "space_group": "Cmcm", "property": "electric field gradients and quadrupole couplings", "method": {"name": "r²SCAN", "program": "our DFT code", "known_error": "In our tests on 74 crystals, 83 quadrupole couplings of various elements lay typically 10% from the measured ones, and within 25% four times in five, though small ones can be far off."}, "notes": ["The gradients are for atoms at rest. Vzz is the tensor's principal value of largest size. A coupling is the size of eQVzz/h, for the isotope's tabulated quadrupole moment Q (Stone, IAEA, INDC(NDS)-0833, 2021).", "The gradient at Ni is less sure than the known error says. In our repeats of gradients over 0.3 × 10²¹ V/m² that passed our other checks, our DFT code's and VASP's sizes differed by over a quarter at 17 of 48 sites of Ni and 12 of 44 of Ir, against 4% of all others."], "caution": "Some of these results are doubtful; see the notes after them.", "structure": {"cell": {"a": 7.911, "b": 4.505, "c": 4.213}, "sites": [["Ni", "4c", 0, 0.1652, 0.25], ["Ru", "8g", 0.1617, 0.6755, 0.25]], "relaxed_in": "r²SCAN", "starting_structure": "a calculated one from the Alexandria database"}, "values": {"sites": {"Ni": {"Vzz_1e21_V_per_m2": -1.23, "asymmetry": 0.38, "Vzz_axis": "along a (towards a neighbouring Ru)", "isotope": "61Ni", "quadrupole_coupling_size_MHz": 4.83, "highest_NQR_line_MHz": 2.47}, "Ru": {"Vzz_1e21_V_per_m2": 1.98, "asymmetry": 0.18, "isotope": "101Ru", "quadrupole_coupling_size_MHz": 22.0, "highest_NQR_line_MHz": 6.57}}}, "ground_state": {"method": "r²SCAN", "program": "our DFT code", "energy_above_hull_meV_per_atom": 68, "magnetic_order": "none"}, "notes_on_the_results": {"notes": ["By Löwdin's projections, Ni's d orbitals hold 8.77 electrons, and dxy + dx²−y² − (dxz + dyz)/2 − dz² is −0.05, with z along the axis of Vzz. These counts move charge from anions to cations, so they compare only between sites with like neighbours, and to about 0.03 electron. A positive imbalance makes Vzz more positive, but uneven p orbitals, which aren't counted, often outweigh it.", "At Ru, a coarser mesh of k-points may change the gradient by up to a quarter, or by 0.04 × 10²¹ V/m² where it is small."]}, "run_times": {"this_property": ["Our DFT code, r²SCAN single point with electric field gradients (6 atoms, 5,184 k-points): 20 s on 16 vCPUs (AMD EPYC).", "Our DFT code, r²SCAN single point with electric field gradients (6 atoms, 2,548 k-points): 33 s on 4 vCPUs (AMD EPYC).", "Our DFT code, r²SCAN single point (6 atoms, 1,152 k-points): 27 s on 4 vCPUs (AMD EPYC).", "Together these used 9.3 vCPU-minutes."]}}